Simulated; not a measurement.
{"formula": "Lu5Ir4Ge10", "space_group": "P4/mbm", "property": "relaxed structure and formation energy", "method": {"name": "r²SCAN", "program": "dft", "known_error": "On alloys and other crystals with few anions or none in our tests, it missed measured formation enthalpies by 0.05 eV per atom and volumes by 1.5% on average. Its competing phases and elements may have used any of our builds. Put on one zero, their energies agreed within 0.13 meV per atom in nine of ten, but about one magnetic run in fifty ended in another state."}, "notes": ["A learned potential took the relaxation's first steps, and DFT finished it. No distortion of lower symmetry was looked for, except any that an order of spins or orbitals brings, so the crystal may be unstable against one.", "The values with spin–orbit coupling rest on a further run, with no atom moved. All the others leave it out.", "The hull is built from a list of measured and predicted phases of these elements, in the same method. Most of those were relaxed by a learned potential and then loosely by DFT, which in a few left the potential's cell as it was.", "In our tests the cohesive energies of 22 transition metals missed by 0.4 eV per atom on average, and a compound carries its elements' errors in proportion.", "The states at the Fermi level are averaged over about 0.1 eV.", "A label such as Lu1 counts that element's sites, in the structure's order.", "The formation energy is relative to hcp Lu (ferromagnetic in r²SCAN, unlike the real metal; the moments lower that metal by about 25 meV per Lu atom), fcc Ir and diamond Ge.", "Our list of phases has no other structure of this formula, so none was compared."], "values": {"formation_energy_eV_per_atom": -0.766, "energy_above_hull_meV_per_atom": 0, "cohesive_energy_eV_per_atom": 5.45, "band_gap_eV": 0.0, "states_at_fermi_level_per_eV_per_atom": 0.33, "unenhanced_sommerfeld_coefficient_mJ_per_K2_per_mol_of_atoms": 0.78, "density_g_per_cm3": 11.2, "volume_Å3_per_atom": 18.49, "magnetic_order": "none", "formation_energy_with_spin_orbit_eV_per_atom": -0.761, "band_gap_with_spin_orbit_eV": 0.0, "states_at_fermi_level_with_spin_orbit_per_eV_per_atom": 0.35, "dimensions_of_bonding": 3, "is_polar": false, "nearest_neighbours_Å": {"Ge–Ge": 2.43, "Ir–Ge": 2.44, "Lu–Ge": 2.87}, "neighbours": {"Lu1": "12 Ge (8 at 2.90 and 4 at 3.34 Å) and 4 Ir at 3.17 Å", "Lu2": "10 Ge (4 at 3.23, 4 at 3.24 and 2 at 3.36 Å), 4 Ir at 3.27 Å and 3 Lu (2 at 3.78 and 1 at 3.85 Å)", "Lu3": "8 Ge (2 at 2.87, 4 at 3.00 and 2 at 3.08 Å), 4 Ir at 3.08 Å and 3 Lu (2 at 3.78 and 1 at 3.85 Å)", "Ir": "5 Ge (3 at 2.44, 1 at 2.48 and 1 at 2.55 Å) and 5 Lu (2 at 3.08, 1 at 3.17 and 2 at 3.27 Å)", "Ge1": "1 Ge at 2.43 Å, 2 Ir at 2.48 Å and 6 Lu (2 at 2.87 and 4 at 3.23 Å)", "Ge2": "2 Ir at 2.44 and 2.55 Å, 1 Ge at 2.45 Å and 5 Lu (2 at 3.00, 2 at 3.24 and 1 at 3.34 Å) [4 more Ge at 3.13 to 3.27 Å]", "Ge3": "2 Ir at 2.44 Å (121° apart), 4 Ge (2 at 2.80 and 2 at 3.13 Å) and 4 Lu (2 at 2.90, 1 at 3.08 and 1 at 3.36 Å) [2 more Ge at 3.27 Å]"}, "lowest_mixture_of_other_formulas": [{"formula": "LuIrGe2", "space_group": "Immm", "share_of_atoms": 0.789, "formation_energy_eV_per_atom": -0.792, "structure_is_by_analogy": true}, {"formula": "Lu2IrGe6", "space_group": "Cmce", "share_of_atoms": 0.118, "formation_energy_eV_per_atom": -0.557, "structure_is_by_analogy": true}, {"formula": "Lu3Ge4", "space_group": "Cmcm", "share_of_atoms": 0.092, "formation_energy_eV_per_atom": -0.763, "structure_is_from": "the Materials Project"}], "energy_above_that_mixture_meV_per_atom": -5}, "measured": ["Measured: band gap 0 eV (tP38 (Co4Sc5Si10 type), a metal, no gap)."], "structure": {"cell": {"a": 12.857, "c": 4.25}, "sites": [["Lu", "2a", 0, 0, 0], ["Lu", "4h", 0.1159, 0.6159, 0.5], ["Lu", "4h", 0.3275, 0.8275, 0.5], ["Ir", "8i", 0.0189, 0.2462, 0], ["Ge", "4g", 0.4332, 0.9332, 0], ["Ge", "8i", 0.1651, 0.7999, 0], ["Ge", "8j", 0.0072, 0.1538, 0.5]], "relaxed_in": "r²SCAN", "before_relaxation": {"source": "a calculated one from the Materials Project", "space_group": "P4/mbm", "cell": {"a": 12.978, "c": 4.295}, "sites": [["Lu", "2a", 0, 0, 0], ["Lu", "4h", 0.1159, 0.6159, 0.5], ["Lu", "4h", 0.3261, 0.8261, 0.5], ["Ir", "8i", 0.0209, 0.247, 0], ["Ge", "4g", 0.4338, 0.9338, 0], ["Ge", "8i", 0.1634, 0.7999, 0], ["Ge", "8j", 0.0091, 0.1544, 0.5]]}}, "notes_on_the_results": {"notes": ["The relaxed crystal is itself among the listed phases, one from the Materials Project, and the Materials Project or the COD lists a sample in its space group.", "No lower state came from starting with parallel or opposed spins."]}, "run_times": {"relaxation_and_ground_state": ["The learned potential PET-MAD, first guess at the structure, which DFT may not use (38 atoms): 13 s on 4 vCPUs (AMD EPYC).", "r²SCAN single point (38 atoms, 12 k-points, spin-polarised): 1.7 min on 4 vCPUs (Intel Xeon).", "r²SCAN single point, 10 runs: from 26 s to 68 s (both of those: 38 atoms, 72 k-points, spin-polarised, light settings) on 16 vCPUs, summing to 7.9 min.", "r²SCAN relaxation (38 atoms, 81 k-points, 6 steps): 28 s on 16 vCPUs (AMD EPYC).", "r²SCAN single point with band energies (38 atoms, 81 k-points, bands at 56 k-points): 67 s on 16 vCPUs (Intel Xeon).", "r²SCAN single point with density of states (38 atoms, 32 k-points, 256-point k-mesh for the density of states): 55 s on 16 vCPUs (Intel Xeon).", "r²SCAN+SOC single point with density of states (38 atoms, 32 k-points, 256-point k-mesh for the density of states): 3.7 min on 16 vCPUs (Intel Xeon).", "Together these used 3.9 vCPU-hours."]}}